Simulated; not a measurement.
{"formula": "Mn4OF8", "space_group": "Cc", "property": "magnetic ground state among collinear orders", "method": {"name": "r²SCAN+U (U = 1.7 eV on Mn)", "program": "dft", "known_error": "On oxides and halides with a U in our tests, it told rightly whether a magnet has a net moment or is an antiferromagnet in 158 of 184, missed measured ordered moments by 0.3 μB on average, and gave an order to 10 of 11 that really have none. Its competing phases and elements may have used any of our builds. Put on one zero, their energies agreed within 0.13 meV per atom in nine of ten, but about one magnetic run in fifty ended in another state."}, "notes": ["The moments are spins alone, and a site's is that within a sphere whose radius is about 0.4 of its atom's shortest bond.", "A label such as Mn1 counts that element's sites, in the structure's order.", "In our tests on five chlorides and bromides, the gap in r²SCAN with a U was up to 1.5 eV too narrow. We have tested no fluoride, whose gap may be several eV too narrow."], "caution": "Some of these results are doubtful; see the notes after them.", "structure": {"cell": {"a": 9.86, "b": 5.072, "c": 14.268, "beta": 94.32}, "sites": [["Mn", "4a", 0, 0.0162, 0], ["Mn", "4a", 0.0099, 0.0137, 0.3009], ["Mn", "4a", 0.1867, 0.421, 0.4186], ["Mn", "4a", 0.1858, 0.4699, 0.6548], ["O", "4a", 0.0002, 0.2313, 0.4055], ["F", "4a", 0.0325, 0.2244, 0.7041], ["F", "4a", 0.0362, 0.3132, 0.0762], ["F", "4a", 0.1604, 0.1597, 0.5504], ["F", "4a", 0.1402, 0.1927, 0.8832], ["F", "4a", 0.161, 0.2815, 0.2694], ["F", "4a", 0.3098, 0.4231, 0.0421], ["F", "4a", 0.3539, 0.3422, 0.7358], ["F", "4a", 0.3824, 0.287, 0.4053]], "relaxed_in": "r²SCAN+U (U = 1.7 eV on Mn)", "starting_structure": "a calculated one from the Materials Project"}, "values": {"magnetic_order": "antiferromagnetic", "kind_of_order_is_decided_in_this_method": true, "net_moment_μB_per_formula_unit": 0.0, "site_moments_μB": {"Mn1": [3.36, -3.36], "Mn2": [3.37, -3.37], "Mn3": [4.18, -4.18], "Mn4": [4.18, -4.18], "O": [0.11, -0.11], "F2": [0.04, -0.04], "F3": [0.04, -0.04], "F4": [0.05, -0.05], "F5": [0.04, -0.04], "F7": [0.04, -0.04]}, "list_of_orders": [{"order": "the ground state's order (spins opposed in none of the Mn2–Mn3 pairs at 3.11 Å, all of the Mn1–Mn3 pairs at 3.23 Å, none of the Mn3–Mn4 pairs at 3.38 Å, none of the Mn2–Mn4 pairs at 3.68 Å, all at 3.73 Å, all at 3.84 Å, all of the Mn1–Mn4 pairs at 3.94 Å and all of the Mn1–Mn2 pairs at 4.29 Å)", "energy_meV_per_magnetic_atom": -1.6}, {"order": "parallel spins", "energy_meV_per_magnetic_atom": 0}, {"order": "spins opposed in none of the Mn2–Mn3 pairs at 3.11 Å, none of the Mn1–Mn3 pairs at 3.23 Å, all of the Mn3–Mn4 pairs at 3.38 Å, none of the Mn2–Mn4 pairs at 3.68 Å, none at 3.73 Å, none at 3.84 Å, all of the Mn1–Mn4 pairs at 3.94 Å and all of the Mn1–Mn2 pairs at 4.29 Å", "energy_meV_per_magnetic_atom": 2.3}, {"order": "spins opposed in all of the Mn2–Mn3 pairs at 3.11 Å, all of the Mn1–Mn3 pairs at 3.23 Å, none of the Mn3–Mn4 pairs at 3.38 Å, none of the Mn2–Mn4 pairs at 3.68 Å, none at 3.73 Å, none at 3.84 Å, all of the Mn1–Mn4 pairs at 3.94 Å and all of the Mn1–Mn2 pairs at 4.29 Å", "energy_meV_per_magnetic_atom": 16.9}]}, "ground_state": {"method": "r²SCAN+U", "program": "dft", "energy_above_hull_meV_per_atom": 82}, "notes_on_the_results": {"notes": ["By their coarse meshes of k-points, the list's energies can be several meV off.", "The crystal's relaxation moved far from the starting structure.", "Spins are parallel out to 3.16 Å, and opposed in all of the Mn1–Mn3 pairs at 3.23 Å and in none of the Mn3–Mn4 pairs at 3.38 Å. The spins form (1 0 −1) layers 1.9 to 2.3 Å apart, two up and two down. The pairs that F bridges at over 140° are Mn–F–Mn at 3.80 Å (140 to 146°), all parallel.", "This is the lowest state found from 72 collinear starts. The list's distances and energies, per Mn, are from rougher runs with fewer k-points, on the structure relaxed from parallel spins. With the full k-points, and relaxed only where that promised a gain, this state lies 1.5 meV per Mn below parallel spins. Relaxing this order promised next to no gain, so its structure is the one to which the parallel start relaxed. The list leaves out further states, from +2.6 up.", "The electrons with a U may settle in several states, and this is the lowest that a search found in this cell."]}}